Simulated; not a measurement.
{"formula": "Mg3Pt3Ga2", "space_group": "P6_3/mcm", "property": "electric field gradients and quadrupole couplings", "method": {"name": "r²SCAN", "program": "dft", "known_error": "These runs use's own PAW data, which differ from the ground state's."}, "notes": ["The gradients are for atoms at rest. Vzz is the tensor's principal value of largest size. A coupling is the size of eQVzz/h, for the isotope's tabulated quadrupole moment Q (Stone, IAEA, INDC(NDS)-0833, 2021).", "Spin–orbit coupling is left out, which can move the gradients at and beside Pt. In our tests it moved some heavy elements' by next to nothing, and Bi's in Bi₂Se₃ by over half.", "We haven't compared a gradient at Pt with measurement, so the known error doesn't cover it."], "caution": "Some of these results are doubtful; see the notes after them.", "values": {"sites": {"Mg": {"Vzz_1e21_V_per_m2": -1.1, "asymmetry": 0.43, "isotope": "25Mg", "quadrupole_coupling_size_MHz": 5.3, "highest_NQR_line_MHz": 1.54}, "Pt": {"Vzz_1e21_V_per_m2": -8.45, "asymmetry": 0.6, "Vzz_axis": "along c"}, "Ga": {"Vzz_1e21_V_per_m2": null}}}, "structure": {"cell": {"a": 7.673, "c": 5.212}, "sites": [["Mg", "6g", 0.2487, 0, 0.25], ["Pt", "6g", 0.6, 0, 0.25], ["Ga", "4d", "1/3", "2/3", 0]], "relaxed_in": "r²SCAN", "starting_structure": "a calculated one from the Alexandria database"}, "ground_state": {"method": "r²SCAN", "program": "dft", "energy_above_hull_meV_per_atom": 115, "magnetic_order": "none"}, "notes_on_the_results": {"notes": ["In 10²¹ V/m², Vzz comes out as −0.43 (asymmetry 0.00) at Ga. That isn't given as a value, since it changes much with the k-points.", "By Löwdin's projections in the DFT code, Pt's d orbitals hold 9.29 electrons, and dxy + dx²−y² − (dxz + dyz)/2 − dz² is −0.01, with z along the axis of Vzz. These counts move charge from anions to cations, so they compare only between sites with like neighbours, and to about 0.03 electron. A positive imbalance makes Vzz more positive, but uneven p orbitals, which aren't counted, often outweigh it.", "The gradient at Pt is what is left of large parts that cancel.", "At Mg, a coarser mesh of k-points may change the gradient by up to a quarter, or by 0.04 × 10²¹ V/m² where it is small."]}, "run_times": {"this_property": ["r²SCAN single point with electric field gradients (16 atoms, 972 k-points): 69 s on 4 vCPUs (Intel Xeon).", "r²SCAN single point with electric field gradients on a coarser k-mesh as a check (16 atoms, 490 k-points): 54 s on 4 vCPUs (Intel Xeon).", "r²SCAN single point (16 atoms, 490 k-points): 60 s on 4 vCPUs (Intel Xeon).", "Together these used 12 vCPU-minutes."]}}